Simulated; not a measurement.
{"formula": "ZnTeO4", "space_group": "Pnc2", "property": "spontaneous polarisation and its reversal", "method": {"name": "r²SCAN, by the Berry phase along a path from a relaxed non-polar structure, at 0 K", "program": "The DFT code, with our own scripts for that structure, the path, the branch and the barrier", "known_error": "In our tests on 22 ferroelectric phases, the polarisation at 0 K was typically 28% from the one measured at finite temperature and usually too high, by half or more in all five with barriers under 5 meV per atom. At worst it was 6.6 times the measured one in SrBi₂Ta₂O₉ and 3.5 times in Sn₂P₂S₆, or 1.9 and 2.3 times other published values, which we took up only after seeing those misses. No measurement tests the barrier or the field."}, "notes": ["The polarisation by this route is the change from the reference, a non-polar structure halfway to the reversed crystal, on the one branch that the Berry phase follows over 7 points of a path from there to the crystal, which are interpolated and not relaxed. It is the charge that this route carries, and one that moves other atoms, or turns whole molecules, can give another size or the opposite sign.", "The reference was relaxed with its symmetry held, and is given with its own axes, origin and order of sites.", "The shifts of the crystal's sites run from the reference to the crystal, and are measured from the mean of the O atoms.", "The reference is the top of the path. Another route could be easier.", "The ideal field comes from the path's steepest slope of the energy against the polarisation, with the whole crystal turning over at once. Real crystals switch at far lower fields, by moving the walls between domains, if they don't break down first.", "Of three far references that were found, DFT was given only the two that a learned potential, PET-OMat, chose after relaxing each itself. No value here is the potential's.", "References were sought only in the crystal's primitive cell. An antipolar order that needs a larger cell wasn't tried, and could lie far lower, even below the crystal.", "Beside a near reference, a far one is taken for the top of the polar well only where a firm path with a low barrier leads to it.", "The values leave out spin–orbit coupling.", "The remaining notes are on the crystal's structure and ground state.", "The gap of an oxide of Zn, Cd, In or tetravalent Sn in r²SCAN is often half the real one."], "caution": "Some of these results are doubtful; see the notes after them.", "structure": {"cell": {"a": 5.148, "b": 4.609, "c": 5.583}, "sites": [["Zn", "2a", 0, 0, 0], ["Te", "2b", 0.5, 0, 0.324], ["O", "4c", 0.1933, 0.2094, 0.2903], ["O", "4c", 0.3411, 0.7439, 0.5619]], "relaxed_in": "r²SCAN", "starting_structure": "a calculated one from the Alexandria database"}, "values": {"spontaneous_polarisation_μC_per_cm2": null, "switching_barrier_upper_bound_meV_per_atom": 130, "polar_well_depth_upper_bound_meV_per_atom": 130, "ideal_switching_field_upper_bound_MV_per_cm": 41.0, "polarisation_by_this_route_μC_per_cm2": 71.5, "its_components_along_the_axes_μC_per_cm2": {"c": 71.5}, "quanta_between_branches_μC_per_cm2": {"c": 67.5}, "shifts_along_the_polarisation_Å": {"Zn": 1.11, "Te": 0.13, "O1": -0.06, "O2": 0.06}, "reference_band_gap_eV": 0.99, "reference_energy_above_the_crystal_meV_per_atom": 130, "reference_structure": {"space_group": "Pmna", "cell": {"a": 5.4, "b": 5.151, "c": 4.848}, "sites": [["Zn", "2a", 0, 0, 0], ["Te", "2c", 0.5, 0.5, 0], ["O", "4g", 0.25, 0.3377, 0.25], ["O", "4h", 0, 0.1904, 0.6827]]}}, "ground_state": {"method": "r²SCAN", "program": "dft", "energy_above_hull_meV_per_atom": 23, "magnetic_order": "none"}, "notes_on_the_results": {"notes": ["Those differ slightly, which adds to the error of any difference between the runs, and can by itself fail a check.", "The polarisation is given as this route's and not as the crystal's, since another route gives a different one, and might be the easier if the paths were relaxed.", "The path has a gap at every point that was calculated.", "Another reference, in space group Pban, lies 149 meV per atom above the crystal. Its unrelaxed path's barrier is 149 meV per atom. By that route the polarisation would be 63.5 μC/cm² along −c, since other atoms end in other places, and so more or less charge is carried across the crystal.", "Another reference, in space group Pmna, lies 130 meV per atom above the crystal, so the polar well is at most that deep. Its unrelaxed path's barrier is 478 meV per atom. By that route the polarisation would be 199 μC/cm² along −c, since other atoms end in other places, and so more or less charge is carried across the crystal.", "The search went on to far references, which take a large shear, or a shift of over 1.2 Å for some atom or 0.56 Å as a root mean square. Their paths' values are printed only for comparison, since a real crystal may well not switch by so long a route.", "A far one, in space group P4/nbm, lies 322 meV per atom above the crystal. Its unrelaxed path's barrier is 322 meV per atom, and it carries 71.5 μC/cm².", "A far one, in space group P2_1/c, lies 23.1 meV per atom below the crystal. It gives no polarisation, since on the way to it the gap closes, or falls under 0.15 eV, in r²SCAN (whose gaps are usually too narrow).", "A far reference lies below the crystal, so the crystal is at best metastable.", "The remaining notes are on the crystal's structure and ground state.", "The crystal lies 23 meV per atom above another structure of this formula, one built by analogy with a form of CuTeO₄, in space group Pbcn."]}, "run_times": {"this_property": ["r²SCAN relaxation, 11 runs (12 atoms): from 6 s (54 k-points, 2 steps) to 26 s (72 k-points, 14 steps) on 4 vCPUs, summing to 2.8 min.", "r²SCAN relaxation, 3 runs (12 atoms, 2 steps): from 5 s (200 k-points) to 8 s (240 k-points) on 16 vCPUs (AMD EPYC), summing to 19 s.", "r²SCAN single point, 3 runs (12 atoms): from 8 s to 13 s (both of those: 300 k-points) on 4 vCPUs (AMD EPYC), summing to 31 s.", "r²SCAN single point with band energies, 3 runs (12 atoms): from 9 s to 12 s (both of those: 180 k-points, bands at 174 k-points) on 16 vCPUs, summing to 32 s.", "r²SCAN single point with band energies, 7 runs (12 atoms): from 6 s (72 k-points, bands at 4 k-points) to 17 s (54 k-points, bands at 93 k-points) on 4 vCPUs (AMD EPYC), summing to 82 s.", "r²SCAN single point with Berry-phase polarisation, 22 runs (12 atoms): from 21 s (504 k-points) to 46 s (576 k-points) on 4 vCPUs (AMD EPYC), summing to 12 min.", "r²SCAN single point with Berry-phase polarisation, 12 runs (12 atoms, 576 k-points): 9 to 28 s each on 16 vCPUs, summing to 2.6 min.", "The learned potential PET-OMat, screening of polarisation-switching paths (12 atoms, 3 paths): 13 s on 4 vCPUs (Intel Xeon).", "r²SCAN single point with Berry-phase polarisation (12 atoms, 576 k-points): 43 s on 16 vCPUs (AMD EPYC).", "r²SCAN single point with Berry-phase polarisation, stopped by an error, 2 runs (12 atoms, 576 k-points): 32 to 33 s each on 16 vCPUs (AMD EPYC).", "Together these used 2.6 vCPU-hours."]}}